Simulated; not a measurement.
{"formula": "Mg2RhIn", "space_group": "P6_3/mmc", "property": "plasma frequency and Fermi velocity", "method": {"name": "r²SCAN", "program": "The DFT code and BoltzTraP2 26.3.1", "known_error": "In our tests on 28 metals, its plasma frequencies missed the measured ones by 13% in the median and were mostly too high, most of all in the magnets Fe and FeSn, at 1.7 and 2.6 times the measured."}, "notes": ["BoltzTraP2 interpolated the bands from 120 irreducible k-points. The sums over the Fermi surface are at 300 K, without spin–orbit coupling. The plasma frequency is Drude's, unscreened. All electrons are taken to have one mean free path λ, which isn't calculated. Correlations that make electrons heavier are left out."], "structure": {"cell": {"a": 4.621, "c": 8.313}, "sites": [["Mg", "4f", "1/3", "2/3", 0.5772], ["Rh", "2c", "1/3", "2/3", 0.25], ["In", "2b", 0, 0, 0.25]], "relaxed_in": "r²SCAN", "starting_structure": "a calculated one from the Alexandria database"}, "values": {"plasma_frequency_eV": 5.58, "rms_fermi_velocity_1e5_m_per_s": 6.26, "resistivity_times_mean_free_path_1e-16_ohm_m2": 11.1, "lowest_plasma_frequency_eV": 4.9, "highest_plasma_frequency_eV": 5.89, "resistivity_times_mean_free_path_along_best_axis_1e-16_ohm_m2": 10.4, "resistivity_times_mean_free_path_along_worst_axis_1e-16_ohm_m2": 12.8}, "ground_state": {"method": "r²SCAN", "program": "dft", "energy_above_hull_meV_per_atom": 26, "magnetic_order": "none"}, "notes_on_the_results": {"notes": ["The plasma frequency is 5.89 eV in the ab plane and 4.90 along c, with a root mean square of 5.58. On their own k-mesh, these sums have 0.59 states per eV and atom at the Fermi level.", "The resistivity times λ is 10.4 × 10⁻¹⁶ Ω m² in the ab plane and 12.8 along c, with a harmonic mean of 11.1."]}, "run_times": {"this_property": ["r²SCAN single point with band energies, 2 runs (8 atoms, 405 k-points): 14 s (bands at 56 k-points) and 14 s (bands at 120 k-points) on 4 vCPUs (AMD EPYC).", "r²SCAN single point with band energies (8 atoms, 405 k-points, bands at 320 k-points): 11 s on 16 vCPUs (AMD EPYC).", "BoltzTraP2, band interpolation and Boltzmann transport, 2 runs (8 atoms, 5 bands): 10 s (120 irreducible k-points) and 11 s (56 irreducible k-points) on 4 vCPUs (AMD EPYC).", "Together these used 6.2 vCPU-minutes."]}}